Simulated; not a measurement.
{"formula": "RhVO4", "space_group": "Cmcm", "property": "infrared spectrum", "method": {"name": "r²SCAN, from the harmonic vibrations at Γ and the Born charges", "program": "dft", "known_error": "In our tests of r²SCAN on 200 measured infrared and Raman lines of 41 crystals, half of the frequencies were within 1.6% and nine in ten within 7%, soft ones worst, but no intensity was compared with a measurement."}, "notes": ["By symmetry, the optical modes are 5Ag + 4B1g + 2B2g + 4B3g, seen in Raman spectra alone; 5B1u + 6B2u + 4B3u, seen in infrared spectra alone; and 3Au, seen in neither.", "Only a few kinds of bond are examined in naming a mode's motion, so it may also stretch others.", "The lines are at their harmonic, transverse frequencies. Stability away from Γ wasn't calculated. Intensities are areas, averaged over directions and for a mole of the formula as it's written. A relative one has the largest as 100, and is null where symmetry forbids the line. Brackets give the direction of the field that is absorbed. Only the main shares of the kinetic energy are given."], "caution": "The crystal's structure or ground state is in some doubt; see the notes after the results.", "structure": {"cell": {"a": 5.555, "b": 8.363, "c": 6.203}, "sites": [["Rh", "4a", 0, 0, 0], ["V", "4c", 0, 0.3536, 0.25], ["O", "8f", 0, 0.2356, 0.0357], ["O", "8g", 0.2344, 0.9778, 0.25]], "relaxed_in": "r²SCAN", "starting_structure": "a calculated one from the Open Quantum Materials Database"}, "values": {"infrared_active_lines": 15, "strongest_line_cm-1": 657, "its_intensity_km_per_mol": 2279, "total_intensity_km_per_mol": 5245, "highest_polar_longitudinal_frequency_cm-1": 951, "lines": [{"frequency_cm-1": 153, "symmetry": "B3g", "relative_intensity": null, "raman_active": true, "kinetic_energy": "O 52%, V 48%", "motion": "shifts VO₄ groups"}, {"frequency_cm-1": 175, "symmetry": "B1g", "relative_intensity": null, "raman_active": true, "kinetic_energy": "O 80%, V 20%", "motion": "turns VO₄ groups"}, {"frequency_cm-1": 177, "symmetry": "B1u (∥ c)", "relative_intensity": 0, "raman_active": false, "kinetic_energy": "Rh 70%, O 27%"}, {"frequency_cm-1": 203, "symmetry": "Au", "relative_intensity": null, "raman_active": false, "kinetic_energy": "Rh 77%, O 23%"}, {"frequency_cm-1": 224, "symmetry": "B1u (∥ c)", "relative_intensity": 0, "raman_active": false, "kinetic_energy": "Rh 34%, O 33%, V 33%"}, {"frequency_cm-1": 249, "symmetry": "Ag", "relative_intensity": null, "raman_active": true, "kinetic_energy": "O 51%, V 49%", "motion": "shifts VO₄ groups"}, {"frequency_cm-1": 255, "symmetry": "B3u (∥ a)", "relative_intensity": 0, "raman_active": false, "kinetic_energy": "O 79%", "motion": "turns VO₄ groups"}, {"frequency_cm-1": 272, "symmetry": "Au", "relative_intensity": null, "raman_active": false, "kinetic_energy": "O 87%", "motion": "turns VO₄ groups"}, {"frequency_cm-1": 276, "symmetry": "B1g", "relative_intensity": null, "raman_active": true, "kinetic_energy": "O 56%, V 44%", "motion": "shifts VO₄ groups"}, {"frequency_cm-1": 301, "symmetry": "B2g", "relative_intensity": null, "raman_active": true, "kinetic_energy": "O 100%", "motion": "turns VO₄ groups"}, {"frequency_cm-1": 302, "symmetry": "B2u (∥ b)", "relative_intensity": 0, "raman_active": false, "kinetic_energy": "Rh 56%, O 31%"}, {"frequency_cm-1": 330, "symmetry": "B2u (∥ b)", "relative_intensity": 0, "raman_active": false, "kinetic_energy": "Rh 51%, V 26%, O 23%"}, {"frequency_cm-1": 356, "symmetry": "Ag", "relative_intensity": null, "raman_active": true, "kinetic_energy": "O 78%, V 22%", "motion": "bends VO₄ groups"}, {"frequency_cm-1": 359, "symmetry": "B3u (∥ a)", "relative_intensity": 0, "raman_active": false, "kinetic_energy": "O 78%, V 22%", "motion": "bends VO₄ groups"}, {"frequency_cm-1": 384, "symmetry": "B3u (∥ a)", "relative_intensity": 0, "raman_active": false, "kinetic_energy": "O 39%, Rh 36%, V 25%"}, {"frequency_cm-1": 386, "symmetry": "B1g", "relative_intensity": null, "raman_active": true, "kinetic_energy": "O 86%", "motion": "bends VO₄ groups"}, {"frequency_cm-1": 400, "symmetry": "B2u (∥ b)", "relative_intensity": 0, "raman_active": false, "kinetic_energy": "O 78%, Rh 18%", "motion": "bends VO₄ groups"}, {"frequency_cm-1": 409, "symmetry": "Ag", "relative_intensity": null, "raman_active": true, "kinetic_energy": "O 95%", "motion": "bends VO₄ groups"}, {"frequency_cm-1": 411, "symmetry": "B3g", "relative_intensity": null, "raman_active": true, "kinetic_energy": "O 78%, V 22%", "motion": "turns VO₄ groups"}, {"frequency_cm-1": 420, "symmetry": "B1u (∥ c)", "relative_intensity": 2, "raman_active": false, "kinetic_energy": "O 60%, Rh 32%", "motion": "stretches Rh–O"}, {"frequency_cm-1": 425, "symmetry": "B2u (∥ b)", "relative_intensity": 1, "raman_active": false, "kinetic_energy": "O 65%, Rh 27%", "motion": "stretches Rh–O"}, {"frequency_cm-1": 472, "symmetry": "Au", "relative_intensity": null, "raman_active": false, "kinetic_energy": "O 90%", "motion": "bends VO₄ groups"}, {"frequency_cm-1": 508, "symmetry": "B2g", "relative_intensity": null, "raman_active": true, "kinetic_energy": "O 100%", "motion": "bends VO₄ groups"}, {"frequency_cm-1": 517, "symmetry": "B1u (∥ c)", "relative_intensity": 9, "raman_active": false, "kinetic_energy": "O 82%, Rh 17%", "motion": "bends VO₄ groups"}, {"frequency_cm-1": 541, "symmetry": "B3g", "relative_intensity": null, "raman_active": true, "kinetic_energy": "O 97%", "motion": "bends VO₄ groups"}, {"frequency_cm-1": 657, "symmetry": "B3u (∥ a)", "relative_intensity": 100, "raman_active": false, "kinetic_energy": "O 74%, V 24%", "motion": "stretches V–O antisymmetrically"}, {"frequency_cm-1": 701, "symmetry": "B2u (∥ b)", "relative_intensity": 41, "raman_active": false, "kinetic_energy": "O 87%", "motion": "stretches V–O"}, {"frequency_cm-1": 729, "symmetry": "B1g", "relative_intensity": null, "raman_active": true, "kinetic_energy": "O 78%, V 22%", "motion": "stretches V–O antisymmetrically"}, {"frequency_cm-1": 758, "symmetry": "Ag", "relative_intensity": null, "raman_active": true, "kinetic_energy": "O 92%", "motion": "stretches V–O"}, {"frequency_cm-1": 835, "symmetry": "B1u (∥ c)", "relative_intensity": 45, "raman_active": false, "kinetic_energy": "O 68%, V 32%", "motion": "stretches V–O antisymmetrically"}, {"frequency_cm-1": 906, "symmetry": "B2u (∥ b)", "relative_intensity": 30, "raman_active": false, "kinetic_energy": "O 86%", "motion": "stretches V–O"}, {"frequency_cm-1": 942, "symmetry": "B3g", "relative_intensity": null, "raman_active": true, "kinetic_energy": "O 73%, V 27%", "motion": "stretches V–O antisymmetrically"}, {"frequency_cm-1": 943, "symmetry": "Ag", "relative_intensity": null, "raman_active": true, "kinetic_energy": "O 84%, V 16%", "motion": "stretches V–O"}]}, "ground_state": {"method": "r²SCAN", "program": "dft", "energy_above_hull_meV_per_atom": 0, "magnetic_order": "none"}, "notes_on_the_results": {"notes": ["The Born charges, as means over directions and each element's atoms, are 2.28 for Rh, 4.48 for V and −1.69 for O. A line's dipole needn't follow from the mean Born charges, since their principal values run from 1.47 to 3.51 for Rh, from 3.47 to 5.43 for V and from −4.29 to −0.31 for O.", "The remaining notes are on the crystal's structure and ground state.", "In our tests on compounds of Rh, Ir, Pd, Pt or Au with oxygen or a halogen, so narrow a gap in r²SCAN was typically 45 to 65% narrower than HSE06's, which may itself be too wide."]}, "run_times": {"this_property": ["r²SCAN DFPT Γ-point phonons, permittivity and Born charges with their ground state (12 atoms, 144 k-points, further k-points of its own for the field's response): 46 s on 16 vCPUs (Intel Xeon)."]}}